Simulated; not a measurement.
{"property": "migration barrier of a dopant or an impurity", "host": "Au", "host_structure": "fcc", "guest": "V", "defect": "V on a site of Au, paired with a vacancy of Au", "definition": "The highest point of the lowest path that was found on which the guest can travel without end in at least one direction, counted from the defect's lowest form (a form is a relaxed local minimum). As for diffusion in equilibrium, the path needn't pass through that form, though a guest that starts there has to get out of it first. Only paths on which the vacancy stays within 4.2 Å of the guest's site count, so the path has any way that the vacancy needs round the guest as well as their exchange. It leaves out the energy to form the vacancy.", "method": "Plane-wave PAW DFT in our DFT code, on the host's r²SCAN lattice, with the supercell fixed and all atoms free. Forms were relaxed from many starts and joined by climbing-image elastic bands, in r²SCAN at 420 eV, in 108 sites with 2×2×2 k-points. In all it took 8 relaxations and 7 bands in r²SCAN. r²SCAN's barrier is from single points on the deciding structures, at 520 eV with 4×4×4 k-points. The moments were free, from one start in which none was reversed. There is no zero-point, thermal, spin–orbit or added dispersion term.", "known_errors": "r²SCAN missed 10 measured activation energies of solutes in Cu and Al by 0.23 eV on average (at worst 0.56 too low). No other host was checked. The search can miss a lower form or path. A second one, with other random starts and twice the effort, moved 3 of 97 barriers by over 0.1 eV. VASP, on the same structures, came within 0.02 eV of 18 r²SCAN barriers of closed-shell defects in hosts with a gap, on average, and 0.11 at worst.", "migration_barrier_eV": {"r2SCAN": 0.91}, "r2SCAN_barrier_is_for_travel": "in all three dimensions", "highest_hop_in_which_the_guest_moves": {"top_over_the_lowest_form_eV": {"r2SCAN": 0.91}, "top_over_its_own_lower_end_in_r2SCAN_as_relaxed_eV": 0.82}, "diffusion_by_thermal_vacancies": {"about": "The activation energy is the formation energy, less the binding (positive if they attract), plus the migration barrier, all in r²SCAN.", "r2SCAN_vacancy_formation_eV": 0.46, "r2SCAN_binding_of_the_lowest_pair_eV": 0.06, "r2SCAN_activation_energy_eV": 1.31}, "directions": {"about": "These are r²SCAN's as relaxed, and those by extent count from form A. Directions and planes are in the conventional cell, and stand for their equivalents, which together may span more dimensions than one path does. All but the lowest had a lighter search, and so are upper bounds.", "r2SCAN_barriers_by_extent_of_travel_eV": {"in all three dimensions": 1.03}}, "path": {"about": "Structures and energies here are r²SCAN's as relaxed, before the final single points, and energies count from form A. A letter stands for all of a form's copies by symmetry, and a hop may be taken either way. Up to five of the lowest forms are listed, with those on the path. Other atoms than those named may lie well off their sites.", "forms": {"A": {"r2SCAN_energy_eV": 0.0, "is": "V on a site of Au, with a site of Au empty 4.1 Å from its own. Nearest to the guest are 12 Au at 2.85 to 2.88 Å."}, "B": {"r2SCAN_energy_eV": 0.22, "is": "V on a site of Au, with a site of Au empty 2.9 Å from its own. Nearest to the guest are 11 Au at 2.82 to 2.88 Å."}}, "hops": [{"hop": 1, "between": ["B", "A"], "largest_moves": "Au by 2.8 Å", "r2SCAN_energies_along_it_eV": [0.22, 0.31, 0.49, 0.59, 0.52, 0.36, 0.11, 0.0]}, {"hop": 2, "between": ["B", "B"], "largest_moves": "V by 2.9 Å", "r2SCAN_energies_along_it_eV": [0.22, 0.35, 0.84, 1.03, 0.99, 0.6, 0.35, 0.22], "is_the_highest": true, "its_moments_or_occupations_change_on_the_way": true}], "a_sequence_of_hops_that_repeats": [1, 2, 1], "at_the_highest_saddle": "Nearest to the guest are 4 Au at 2.65 Å and 4 Au at 3.06 Å."}, "r2SCAN_as_relaxed_by_sites_in_the_supercell_eV": {"108": 1.03}, "structures": {"about": "The cells are the host's r²SCAN ones. The atoms are those within 4.5 Å of the guest, in Å from it, as r²SCAN relaxed them. The saddle needn't lie beside the lowest form.", "space_group": "Fm-3m (225)", "conventional_cell_ang": [[4.125, 0.0, 0.0], [0.0, 4.125, 0.0], [0.0, 0.0, 4.125]], "supercell_ang": [[0.0, 0.0, 12.374], [12.374, 0.0, 0.0], [0.0, 12.374, 0.0]], "lowest_form": ["V 0.00 0.00 0.00", "Au -2.04 -1.99 0.00", "Au -2.04 0.00 1.99", "Au -2.04 1.99 0.00", "Au -2.04 0.00 -1.99", "Au 0.01 -2.02 -2.02", "Au 0.01 2.02 2.02", "Au 0.01 -2.02 2.02", "Au 0.01 2.03 -2.02", "Au 2.05 -2.03 0.00", "Au 2.05 0.00 -2.03", "Au 2.05 0.00 2.03", "Au 2.05 2.03 0.00", "Au 0.03 -4.16 0.00", "Au 0.03 0.00 4.16", "Au 0.03 0.00 -4.16", "Au 0.03 4.16 0.00", "Au 4.19 0.00 0.00"], "highest_saddle": ["V 0.00 0.00 0.00", "Au 1.03 -1.03 2.21", "Au 1.03 -1.03 -2.21", "Au -1.03 1.03 2.21", "Au -1.03 1.03 -2.21", "Au -2.92 0.92 0.00", "Au 2.92 -0.92 0.00", "Au -0.92 2.92 0.00", "Au 0.92 -2.92 0.00", "Au 1.03 3.03 2.05", "Au 1.03 3.03 -2.05", "Au 3.03 1.03 2.05", "Au -3.03 -1.03 2.05", "Au -3.03 -1.03 -2.05", "Au 3.03 1.03 -2.05", "Au -1.03 -3.03 2.05", "Au -1.03 -3.03 -2.05", "Au 3.03 3.03 0.00", "Au -3.03 -3.03 0.00", "Au 1.05 1.05 4.19", "Au 1.05 1.05 -4.19", "Au -1.05 -1.05 4.19", "Au -1.05 -1.05 -4.19"]}, "warnings_in_any_run_including_those_set_aside": {"cutoff_below_recommended": "The cutoff of 420 eV is below the recommended 500 eV.", "changed_orbitals": "An atom's p, d or f electrons moved to other orbitals or atoms between two SCF runs.", "neb_electronic_states": "The barrier may be based on energies from two different electronic states."}, "run_times": ["a stretch of the search, which is many r²SCAN relaxations and elastic bands, in our DFT code, 3 runs (107 atoms): 7,165 to 8,596 s each on 32 vCPUs (Intel Xeon).", "r²SCAN single point, at the higher cutoff and on the finer mesh, in our DFT code, 6 runs (107 atoms): 910 to 3,758 s each on 32 vCPUs (AMD EPYC, Intel Xeon).", "r²SCAN relaxation and single point of a cell without the pair, in our DFT code, 2 runs (107 to 108 atoms): 552 to 667 s each on 16 vCPUs (AMD EPYC).", "r²SCAN relaxation and single point of a cell without the pair, in our DFT code, 2 runs (108 atoms): 931 to 2,985 s each on 32 vCPUs (AMD EPYC)."]}